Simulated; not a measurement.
{"formula": "Ni2Zn", "space_group": "P-3m1", "property": "electric field gradients and quadrupole couplings", "method": {"name": "r²SCAN", "program": "our DFT code", "known_error": "In our tests on 74 crystals, none a known magnet or with a U, 83 quadrupole couplings lay typically 10% from the measured ones, but small ones can be far off, and in four salts with nearly degenerate d orbitals Fe's Mössbauer splittings were mostly 1.6 to 3 times too large."}, "notes": ["The gradients are for atoms at rest. Vzz is the tensor's principal value of largest size. A coupling is the size of eQVzz/h, for the isotope's tabulated quadrupole moment Q (Stone, IAEA, INDC(NDS)-0833, 2021). A site's number counts its element's sites in the structure's order.", "The gradients are those of the magnetic state, whose order, uneven filling of the orbitals or slight distortion can give a site a gradient or an asymmetry that the structure's symmetry forbids. Where it makes a site's atoms differ, the largest is given. An NQR line leaves out the hyperfine field of that order, which would split it."], "caution": "Some of these results are doubtful; see the notes after them.", "values": {"sites": {"Ni1": {"Vzz_1e21_V_per_m2": -0.22, "asymmetry": 0.0, "isotope": "61Ni", "quadrupole_coupling_size_MHz": 0.862, "highest_NQR_line_MHz": 0.431}, "Ni2": {"Vzz_1e21_V_per_m2": -0.43, "asymmetry": 0.0, "isotope": "61Ni", "quadrupole_coupling_size_MHz": 1.69, "highest_NQR_line_MHz": 0.845}, "Ni3": {"Vzz_1e21_V_per_m2": 0.6, "asymmetry": 0.0, "isotope": "61Ni", "quadrupole_coupling_size_MHz": 2.35, "highest_NQR_line_MHz": 1.18}, "Zn": {"Vzz_1e21_V_per_m2": 0.2, "asymmetry": 0.0, "Vzz_axis": "along c (towards a neighbouring Ni)", "isotope": "67Zn", "quadrupole_coupling_size_MHz": 0.591, "highest_NQR_line_MHz": 0.177}}}, "structure": {"cell": {"a": 3.977, "c": 4.884}, "sites": [["Ni", "1a", 0, 0, 0], ["Ni", "1b", 0, 0, 0.5], ["Ni", "2d", "1/3", "2/3", 0.1674], ["Zn", "2d", "1/3", "2/3", 0.6764]], "relaxed_in": "r²SCAN", "starting_structure": "a calculated one from the Alexandria database"}, "ground_state": {"method": "r²SCAN", "program": "our DFT code", "energy_above_hull_meV_per_atom": 44, "magnetic_order": "ferromagnetic", "kind_of_order_is_decided_in_this_method": false}, "notes_on_the_results": {"notes": ["The gradient at Ni1, Ni2 and Ni3 is less sure than the known error says. In our repeats of gradients over 0.3 × 10²¹ V/m² that passed our other checks, our DFT code's and VASP's sizes differed by over a quarter at 17 of 48 sites of Ni and 12 of 44 of Ir, against 4% of all others.", "At Ni1, Ni2 and Ni3, a coarser mesh of k-points may change the gradient by up to a quarter, or by 0.04 × 10²¹ V/m² where it is small.", "The remaining notes are on the crystal's structure and ground state.", "Another structure of this formula, one built by analogy with a form of Pd₂Zn, in space group Pnma, lies 16 meV per atom below the crystal.", "The magnetic order is undecided, since the lowest states are too close to rank with confidence. DFT often gives a metal weak moments that the real one lacks, so this one's may not be real."]}, "run_times": {"this_property": ["Our DFT code, r²SCAN single point with electric field gradients, 2 runs (6 atoms, spin-polarised): 26 s (3,328 k-points) and 56 s (6,174 k-points) on 16 vCPUs (AMD EPYC)."]}}